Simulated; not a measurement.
{"formula": "NaBaP3O9", "space_group": "P2_12_12_1", "property": "doping limits", "method": {"name": "r²SCAN supercells of the charged native defects, at one k-point, corrected for their size, and set against HSE06's band edges", "program": "VASP 6.6.1, with our DFT code for the band edges and the permittivity, and pydefect 0.10.1 for the correction", "known_error": "Where two crystals' limits differed by 0.75 eV or more, the one with the lower value had reached the higher measured carrier density in 26 of 26 p-type pairs, mostly against three oxides, and 36 of 47 n-type ones, and in wide gaps the limits can be too hopeful by 0.7 eV or more."}, "notes": ["The limits are from vacancies of Na, Ba, P and O; the vacancy of a whole P₃O₉ ion; interstitial Na, Ba, P and O; the antisites O on Na, O on Ba, O on P, Na on O, Ba on O, Ba on Na, P on O, P on Na and Na on Ba. Of the sites of O, only three were calculated. Net charges are in brackets, with any spin. With its electrons paired, each is taken at its usual charges, or, if it has none, at growing charges of both signs, up to one that is too great for it, and beyond 4 only as far as its ions' full charges lead. Unpaired electrons are tried where one of those states has a level for them. A listed state needn't be the defect's stable one anywhere in the gap, and at a high charge may include carriers that the host traps beside it. No molecular ion was calculated as an interstitial. The supercell has 112 atoms, and its images lie 11.5 Å apart. There, at one mean-value k-point, away from Γ, VASP relaxed 159 defect structures with PBEsol, and then, with r²SCAN, each defect's best at each charge that it held. A relaxation stops, often at its first step in the second functional, once it is predicted to gain under 4 meV more in the first or 8 meV in the second, and that gain is counted. One that runs out of steps may have up to 50 meV left. The size correction (after Kumagai and Oba) uses a static permittivity of 5.9 to 6.4 by axis.", "A limit is the Fermi level at which the first of these native defects costs nothing, and says nothing of whether a dopant dissolves or is shallow.", "Aligned by the mean electrostatic potential, HSE06's valence-band top lies 0.85 eV below r²SCAN's, and its conduction-band bottom 0.31 eV above r²SCAN's, whose gap is 6.29 eV with the supercell's settings. HSE06 can make a gap this wide too narrow, and both limits too hopeful. In our tests the limits were up to 0.7 eV too hopeful in main-group oxides and nitrides, and the gaps fell shortest in salts, while those of titanates and a tantalate were about right. The chemical potentials are bounded by the crystal's competing phases, calculated in our DFT code with r²SCAN at 0 K, and by O₂ at 1000 K and 1 bar, with free energies from CODATA and the NIST-JANAF tables. Any lower form of its own formula is ignored.", "The remaining notes are on the crystal's structure and ground state.", "The gap in r²SCAN is typically 20 to 30% too narrow, by our tests."], "values": {"host_band_gap_eV": 7.45, "p_type_limit_above_valence_band_eV": null, "n_type_limit_below_conduction_band_eV": null, "growth_for_these_limits": "the best for each doping", "are_only_lower_bounds": true}, "structure": {"cell": {"a": 5.773, "b": 11.09, "c": 12.32}, "sites": [["Na", "4a", 0.102, 0.0245, 0.3647], ["Ba", "4a", 0.0965, 0.3925, 0.4176], ["P", "4a", 0.09, 0.2996, 0.6854], ["P", "4a", 0.1022, 0.6512, 0.6438], ["P", "4a", 0.115, 0.9121, 0.6292], ["O", "4a", 0.0106, 0.0611, 0.9275], ["O", "4a", 0.0218, 0.999, 0.5481], ["O", "4a", 0.0846, 0.1805, 0.7593], ["O", "4a", 0.0816, 0.4028, 0.7766], ["O", "4a", 0.1062, 0.7785, 0.58], ["O", "4a", 0.1224, 0.8038, 0.8846], ["O", "4a", 0.1576, 0.062, 0.1807], ["O", "4a", 0.169, 0.3741, 0.1943], ["O", "4a", 0.1845, 0.6931, 0.1271]], "relaxed_in": "r²SCAN", "starting_structure": "a measured one from the Crystallography Open Database"}, "ground_state": {"method": "r²SCAN", "program": "our DFT code", "energy_above_hull_meV_per_atom": 0, "magnetic_order": "none"}, "notes_on_the_results": {"notes": ["p-type limit: not settled, since a calculation gave no energy for interstitial P (5+) and P on Na (4+), which might pin first. The structures that did settle put it at 1.61 eV or more, counted from the valence-band top into the gap. With the Fermi level at that value, interstitial Na (+) costs nothing. This is with chemical potentials, counted from the elements at 0 K, of −4.05 eV for Na, −8.76 eV for Ba, −4.69 eV for P and −1.10 eV for O, in equilibrium with O₂ gas at 1000 K and 1 bar, solid NaPO₃ from the Materials Project and solid Ba₂P₆O₁₇ from the Materials Project.", "In that growth, with the Fermi level at the valence-band top, the formation energies, in the order in which the donors would pin it, are −1.61 eV for interstitial Na (+), −1.92 eV for the O vacancy (2+), −0.89 eV for Ba on Na (+), −1.70 eV for interstitial Ba (2+), −1.88 eV for the P₃O₉ vacancy (3+), −0.51 eV for P on O (5+), 0.11 eV for Na on O (2+, spin 1/2), 1.32 eV for Ba on O (4+), 1.41 eV for Ba on O (3+, spin 1/2), 2.27 eV for P on O (3+), 1.58 eV for Ba on O (2+), 1.53 eV for Na on O (+), 3.18 eV for the P₃O₉ vacancy (2+, spin 1/2), 5.44 eV for P on O (2+, spin 1/2), 3.67 eV for O on Na (+), 5.50 eV for O on Ba (+, spin 1/2), 6.46 eV for P on O (+), 6.89 eV for Ba on O (+, spin 1/2) and 7.29 eV for O on P (+, spin 1). For Na on O (3+) there is only a rough estimate from PBEsol, by which it would pin the Fermi level later. Interstitial Na (+) has 5 O at 2.28 to 2.76 Å.", "n-type limit: not settled, since a calculation gave no energy for the P vacancy (5−) and interstitial O (2−), which might pin first. The structures that did settle put it at 2.63 eV or more, counted from the conduction-band bottom into the gap. With the Fermi level at that value, Na on Ba (−) costs nothing. This is with chemical potentials, counted from the elements at 0 K, of −2.49 eV for Na, −5.35 eV for Ba, 0.00 eV for P and −3.21 eV for O, in equilibrium with elemental P, solid BaP₂O₆ from the Materials Project and solid Ba₂P₂O₇ from the Materials Project.", "In that growth, with the Fermi level at the conduction-band bottom, the formation energies, in the order in which the acceptors would pin it, are −2.63 eV for Na on Ba (−), −2.32 eV for the Na vacancy (−), −4.40 eV for the Ba vacancy (2−), −5.64 eV for O on Na (3−), −5.93 eV for O on P (7−), −0.72 eV for P on O (−), −1.18 eV for O on Na (2−, spin 1/2), −1.71 eV for O on Ba (3−, spin 1/2), −2.01 eV for O on P (5−), −0.58 eV for P on O (3−), −0.62 eV for O on P (4−, spin 1/2), −0.60 eV for Ba on O (4−), −0.42 eV for Ba on O (5−, spin 1/2), 0.19 eV for Ba on O (3−, spin 1/2), 0.60 eV for P on O (2−, spin 1/2), 0.95 eV for O on Ba (2−), 1.85 eV for Ba on O (2−), 1.22 eV for the Ba vacancy (−, spin 1/2), 1.28 eV for Na on O (−), 3.87 eV for O on P (3−), 2.90 eV for O on Na (−), 5.92 eV for O on P (2−, spin 1/2), 4.52 eV for Ba on O (−, spin 1/2), 5.29 eV for O on Ba (−, spin 1/2) and 9.94 eV for O on P (−). Where a defect costs more at a greater charge, by these energies it never takes that charge with the Fermi level in the gap. For Na on O (3−) there is only a rough estimate from PBEsol, by which it would pin the Fermi level later. Na on Ba (−) has 6 O at 2.38 to 2.90 Å, where Ba had 8 O at 2.67 to 3.03 Å (of which 2 O are now 3.23 to 3.31 Å away), and lies 0.3 Å off the site.", "The O vacancy (+), the P₃O₉ vacancy (4+), O on Ba (2+), O on P (3+), O on P (2+), P on O (7+) and P on O (6+) are left out, since each doesn't hold that charge here, and takes electrons from the valence band or from distant atoms. O on Na (3+), P on O (4+), O on Ba (4−) and O on P (6−) are left out, since each gave no energy, so a limit may in truth lie deeper in the gap. Whether a defect holds a charge was tested only in PBEsol or r²SCAN, so a state that is left out might be held with the Fermi level between r²SCAN's band edge and HSE06's. One of the runs for each of O on Ba (2+), O on P (+, spin 1), O on P (3+), Na on O (3+), Ba on O (4+), P on O (3+), P on O (5+), P on O (7+), P on O (2+, spin 1/2), O on Ba (2−), O on P (3−), O on P (5−) and O on P (7−) gave no usable energy, so a cheaper form may have been missed. A hole or an electron in a wide orbital that is made of a band's own states is taken to move with that band's edge from r²SCAN to HSE06. The formation energies above include that change, which is 0.85 eV for O on Ba (+, spin 1/2)."]}, "run_times": {"this_property": ["Our DFT code, r²SCAN single point (56 atoms, 12 k-points): 51 s on 4 vCPUs (AMD EPYC).", "Our DFT code, HSE06 single point with band energies (56 atoms, 8 k-points, bands at 2 k-points): 4.3 min on 32 vCPUs (AMD EPYC).", "Our DFT code, r²SCAN single point with band energies (56 atoms, 45 k-points, bands at 4 k-points): 24 s on 16 vCPUs (AMD EPYC).", "Our DFT code, r²SCAN DFPT Γ-point phonons, permittivity and Born charges with their ground state (56 atoms, 12 k-points, further k-points of its own for the field's response): 4.7 min on 16 vCPUs (AMD EPYC).", "pydefect, finite-size charge corrections, 166 runs: 2 to 4 s each on 4 vCPUs, summing to 7.1 min.", "Our DFT code, r²SCAN DFPT permittivity and Born charges with their ground state (56 atoms, 12 k-points, further k-points of its own for the field's response): 87 s on 16 vCPUs (Intel Xeon).", "Our DFT code, RPA@r²SCAN dielectric matrix at one q-point with its ground state (56 atoms, 2 k-points, 3,290 empty bands, 100 eV screening cutoff): 4.0 min on 16 vCPUs (AMD EPYC).", "Our DFT code, DD-RSH-CAM single point (56 atoms, 8 k-points): 3.7 min on 32 vCPUs (Intel Xeon).", "Our DFT code, DD-RSH-CAM's screened stand-in single point with band energies (56 atoms, 8 k-points, bands at 2 k-points): 7.8 min on 32 vCPUs (Intel Xeon).", "Its runs, timed or not, include those on the perfect crystal, and any on an element, but not those behind its hull of competing phases."]}}